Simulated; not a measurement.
{"reaction": "Cr(C6H6)2 → Cr(C6H6) + C6H6", "what": "Loss of C6H6 from bis(benzene)chromium as a neutral molecule, in the gas", "ligands": {"C6H6": "benzene"}, "about": "Each species is calculated as one uncharged molecule in vacuum, in its lowest form found, whatever its form in a real solid, liquid or vapour. Molecules are chosen to fill series, and some have never been made.", "series": ["Loss of C6H6 from M(C6H6)2 as a neutral molecule, in the gas"], "method": {"program": "The DFT code, in Gaussian basis sets, with all electrons and scalar relativity (X2C).", "structures": "Shapes, conformers and spins were searched with the learned potential OrbMol-v2. The lowest few of each spin were then relaxed in PBE0-D3(BJ), which also gave the harmonic vibrations. That used x2c-TZVPPall on C and H, and the energies' basis on other atoms.", "energies": "Single points on those structures, each with a search for lower electronic states, in x2c-TZVPPall (quadruple zeta from K on) with added diffuse functions, and with no counterpoise correction. Open shells are unrestricted, and so is a singlet where that lowers it. Each species has the spin that is lowest in ωB97M-V, which is the main method. ωB97M(2) is a double hybrid. Its second-order term can fail badly for a partly filled d shell, above all in the first row.", "CCSD(T)": "On restricted Hartree–Fock orbitals, in x2c-TZVPPall, plus MP2's change on going to x2c-QZVPPall with added diffuse functions. Hf to Hg instead have cc-pwCVTZ-PP and cc-pwCVQZ-PP, with core potentials. The valence is correlated, with any shells just under it, and the rest is frozen. It isn't extrapolated to a complete basis.", "thermal_terms": "An ideal gas at 1 bar, of rigid rotors with PBE0-D3(BJ)'s unscaled harmonic vibrations. The entropy of modes under about 100 cm⁻¹ is damped by Grimme's formula. Only one conformer counts, so entropies and free energies of floppy molecules are rough. All the methods share these terms, and the spin–orbit shift.", "charges_and_bond_orders": "Intrinsic charges and spin populations come from the DFT code's own form of intrinsic atomic orbitals, and bond orders are Wiberg–Mayer indices in similar orbitals.", "spin_orbit_coupling": "Only degenerate radicals' first-order lowering is counted, from their PBE0 orbitals, or for a free atom from the DFT code's built-in PBE atom."}, "check_against_measurements": "This reaction counts as unchecked, as the check had too few cases like it. On 25 measured binding enthalpies of neutral ligands (mostly CO on transition metals, and amines and ethers on group 13), ωB97M-V is off by a mean of 13 kJ/mol (12%), and misses the marks that were set beforehand.", "check_of_the_search": "Of 139 random reactions that were searched again, with 2.5 times the effort and other random starts, 0 of 263 species and 2 of 32 saddles came out over 4 kJ/mol lower. The largest fall in a barrier was 41 kJ/mol (13%). The reaction enthalpies moved by a mean of 0.1 kJ/mol (0.04%). That leaves out 1 whose repeat hadn't ended.", "doubts": ["Some of these results are doubtful; see the notes after them."], "products_less_reactants": {"enthalpy_at_298_K_kJ_per_mol": {"ωB97M-V": 241.1, "PBE0-D3(BJ)": 198.9, "r²SCAN-D4": 249.3, "ωB97M(2)": 409.3, "CCSD(T)": 334.8}, "agreement": "The 5 values agree on its sign. They span 210 kJ/mol, or 87% of ωB97M-V's.", "its_parts_kJ_per_mol": {"ωB97M-V electronic energy": 244.7, "spin–orbit shift": 0.0, "PBE0-D3(BJ) zero-point energy": -10.3, "heating to 298 K": 6.6}, "PBE0-D3(BJ)_entropy_at_298_K_J_per_mol_K": 251, "ωB97M-V_Gibbs_energy_at_1_bar_kJ_per_mol": {"298 K": 166, "500 K": 118, "700 K": 71}, "D3(BJ)_dispersion's_part_of_PBE0's_value_kJ_per_mol": 12.5}, "the_broken_bond_in_PBE0-D3(BJ)": {"ligand": "C6H6", "binds": "by 6 of its 6 possible donor atoms", "distances_Å": {"Cr–C": [2.125, 2.125, 2.125, 2.126, 2.126, 2.126]}, "sum_of_those_bonds'_orders": 1.94, "ligand's_intrinsic_charge_e": -0.31, "ligand's_Bader_charge_e": -0.49, "electronic_energy_to_part_the_unrelaxed_fragments_kJ_per_mol": 342, "their_relaxation_afterwards_kJ_per_mol": {"the rest": -129, "the ligand": -9}}, "ceilings_on_the_rate": {"method": "A rough ceiling, as no path was searched: the equilibrium constant, times the rate at which the two products would rejoin if every collision of hard spheres 5 Å across did so, and at most kT/h. A barrier to rejoining, a change of spin or the need to line up makes the real rate lower, perhaps by powers of ten. It's the forward rate alone, in the high-pressure limit, so a small molecule at a reactor's pressure can be far slower, and a surface far faster. The rates aren't checked against measurements, and an error of 10 kJ/mol changes one 8-fold at 300 °C. The methods share their entropies, whose error can be tenfold too, and isn't in the spread.", "200 °C": {"log10_of_the_rate_per_s": {"ωB97M-V": -4.0, "PBE0-D3(BJ)": 0.7, "r²SCAN-D4": -4.9, "ωB97M(2)": -22.5, "CCSD(T)": -14.3}, "spread_across_methods_in_powers_of_ten": 23.2, "in_ωB97M-V": {"set_by": "the products' parting", "ΔH_kJ_per_mol": 239, "log10_of_the_prefactor_of_exp(−ΔH/RT)_per_s": 22.5}}, "300 °C": {"log10_of_the_rate_per_s": {"ωB97M-V": 0.5, "PBE0-D3(BJ)": 4.4, "r²SCAN-D4": -0.2, "ωB97M(2)": -14.8, "CCSD(T)": -8.0}, "spread_across_methods_in_powers_of_ten": 19.2, "in_ωB97M-V": {"set_by": "the products' parting", "ΔH_kJ_per_mol": 238, "log10_of_the_prefactor_of_exp(−ΔH/RT)_per_s": 22.2}}, "400 °C": {"log10_of_the_rate_per_s": {"ωB97M-V": 3.7, "PBE0-D3(BJ)": 6.9, "r²SCAN-D4": 3.0, "ωB97M(2)": -9.4, "CCSD(T)": -3.6}, "spread_across_methods_in_powers_of_ten": 16.3, "in_ωB97M-V": {"set_by": "the products' parting", "ΔH_kJ_per_mol": 236, "log10_of_the_prefactor_of_exp(−ΔH/RT)_per_s": 22.0}}}, "species": [{"species": "Cr(C6H6)2", "name": "bis(benzene)chromium", "formula": "C12H12Cr", "spin": "singlet", "spins_tried": ["singlet", "triplet", "quintet"], "starts_relaxed": {"by the learned potential": 46, "by DFT, until clearly higher": 5}, "in_PBE0-D3(BJ)": {"bonds_to_the_centre": [{"ligand": "C6H6", "count": 2, "binds": "by 6 of its 6 possible donor atoms", "distances_Å": {"Cr–C": [2.125, 2.125, 2.125, 2.125, 2.126, 2.126]}, "sum_of_those_bonds'_orders": 1.94, "ligand's_intrinsic_charge_e": -0.31}], "angles_degrees": {"C6H6–Cr–C6H6": [180]}, "centre's_charge_e": {"intrinsic": 0.62, "Bader": 0.99}, "dipole_moment_D": 0.0, "highest_filled_level_eV": -4.62, "orbital_gap_eV": 4.39, "zero_point_energy_kJ_per_mol": 540.4, "entropy_at_298_K_J_per_mol_K": 377, "strongest_harmonic_infrared_bands_[cm⁻¹,km/mol]": [[478, 204], [515, 99], [818, 48], [888, 19], [3207, 176]], "atoms_Å": "Cr 0.000 0.000 0.000; C -0.425 1.800 -1.047; C -1.233 1.728 0.106; C -2.015 0.580 0.349; C -1.989 -0.496 -0.561; C -1.182 -0.424 -1.715; C -0.400 0.723 -1.958; H 0.214 2.658 -1.207; H -1.212 2.531 0.832; H -2.594 0.503 1.261; H -2.549 -1.398 -0.349; H -1.123 -1.271 -2.387; H 0.258 0.757 -2.817; C 2.016 -0.578 -0.349; C 1.988 0.499 0.561; C 1.181 0.426 1.715; C 0.400 -0.723 1.958; C 0.428 -1.799 1.047; C 1.236 -1.727 -0.106; H 2.596 -0.501 -1.260; H 2.547 1.401 0.349; H 1.120 1.273 2.387; H -0.259 -0.757 2.816; H -0.210 -2.659 1.207; H 1.217 -2.531 -0.831"}}, {"species": "Cr(C6H6)", "name": "(benzene)chromium", "formula": "C6H6Cr", "spin": "septet", "⟨S²⟩_in_ωB97M-V": 12.001, "spins_tried": ["singlet", "triplet", "quintet", "septet"], "electronic_energies_of_other_low_spins_over_this_one_kJ_per_mol": {"quintet": {"ωB97M-V": 24.5, "PBE0-D3(BJ)": 52.8, "r²SCAN-D4": 44.7, "ωB97M(2)": 23.0}}, "starts_relaxed": {"by the learned potential": 136, "by DFT, until clearly higher": 5}, "in_PBE0-D3(BJ)": {"bonds_to_the_centre": [{"ligand": "C6H6", "count": 1, "binds": "by 2 of its 6 possible donor atoms", "distances_Å": {"Cr–C": [2.726, 2.728, 2.983, 2.986, 3.216, 3.217]}, "sum_of_those_bonds'_orders": 0.24, "ligand's_intrinsic_charge_e": -0.04}], "centre's_charge_e": {"intrinsic": 0.03, "Bader": 0.07}, "centre's_intrinsic_spin_population": 5.89, "dipole_moment_D": 3.15, "highest_filled_level_eV": -3.86, "orbital_gap_eV": 2.87, "zero_point_energy_kJ_per_mol": 265.0, "entropy_at_298_K_J_per_mol_K": 360, "strongest_harmonic_infrared_bands_[cm⁻¹,km/mol]": [[704, 115], [874, 12], [1065, 4], [1514, 32], [3217, 9]], "atoms_Å": "Cr 0.000 0.000 0.000; C 1.058 -0.792 2.384; C 1.175 0.598 2.388; C 2.178 1.212 1.644; C 3.059 0.441 0.894; C 2.943 -0.944 0.890; C 1.945 -1.561 1.636; H 0.286 -1.272 2.972; H 0.494 1.196 2.979; H 2.266 2.291 1.645; H 3.833 0.921 0.308; H 3.626 -1.543 0.301; H 1.852 -2.639 1.630"}}, {"species": "C6H6", "name": "benzene", "formula": "C6H6", "smiles": "c1ccccc1", "spin": "singlet"}], "notes_on_the_results": {"doubts": ["ωB97M-V's reaction energy is 94 kJ/mol below CCSD(T)'s 338 (both electronic), so the main value is unsure.", "The reaction energy by ωB97M(2) lies 160 kJ/mol outside the range of ωB97M-V, PBE0-D3(BJ) and r²SCAN-D4. Either side may be wrong, as where one determinant describes a species badly."]}, "run_times": ["search over shapes, conformers and spins, with the learned potential OrbMol-v2, 3 runs (12 to 25 atoms): 19 to 129 s each on 4 vCPUs (AMD EPYC, Intel Xeon).", "PBE0-D3(BJ) relaxations and vibrations, in the DFT code (25 atoms): 848 s on 16 vCPUs (AMD EPYC).", "single points in four functionals, with PBE0's charges and bond orders, in the DFT code (25 atoms): 1,036 s on 16 vCPUs (AMD EPYC).", "PBE0-D3(BJ) relaxations and vibrations, in the DFT code (13 atoms): 872 s on 8 vCPUs (AMD EPYC).", "single points in four functionals, with PBE0's charges and bond orders, in the DFT code, 2 runs (13 atoms): 205 to 392 s each on 8 vCPUs (AMD EPYC).", "PBE0-D3(BJ) relaxations and vibrations, in the DFT code (12 atoms): 37 s on 4 vCPUs (AMD EPYC).", "single points in four functionals, with PBE0's charges and bond orders, in the DFT code (12 atoms): 59 s on 4 vCPUs (AMD EPYC).", "CCSD(T) in a triple-zeta basis, and MP2 in a quadruple-zeta one, in the DFT code (25 atoms): 50 s on one H200.", "CCSD(T) in a triple-zeta basis, and MP2 in a quadruple-zeta one, in the DFT code, 2 runs (12 to 13 atoms): 21 to 991 s each on 16 vCPUs (AMD EPYC).", "PBE0-D3(BJ) single points of the two unrelaxed fragments, in the DFT code (13 atoms): 22 s on 8 vCPUs (AMD EPYC)."]}